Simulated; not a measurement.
{"formula": "CePd2Si2", "space_group": "I4/mmm", "property": "phonon-limited electrical resistivity", "method": {"name": "An attempt at harmonic phonons and their coupling to the electrons by linear response in r²SCAN, without spin–orbit coupling, and then at the Boltzmann equation, whose result our own script scales to the converged plasma energy", "program": "dft", "known_error": "In our tests it gave 0.35 to 1.6 times the measured resistivities of 37 compounds, and typically 0.85 times, but no crystal in those tests has f electrons among its bands."}, "notes": ["The remaining notes are on the crystal's structure and ground state.", "r²SCAN leaves the 4f electron of trivalent Ce at the Fermi level, which can make an insulator a metal. A partly filled 4f shell has several states in r²SCAN, and a calculation can end in one that is up to 0.1 eV per atom above the lowest.", "r²SCAN can give a metal moments that are too large, or that the real one lacks, and can choose the wrong order."], "caution": "Some of these results are doubtful; see the notes after them.", "values": {"resistivity_300K_microohm_cm": null}, "structure": {"cell": {"a": 4.232, "c": 9.909}, "sites": [["Ce", "2a", 0, 0, 0], ["Pd", "4d", 0, 0.5, 0.25], ["Si", "4e", 0, 0, 0.3809]], "relaxed_in": "r²SCAN", "starting_structure": "a calculated one from the Materials Project"}, "ground_state": {"method": "r²SCAN", "program": "dft", "energy_above_hull_meV_per_atom": 0, "magnetic_order": "antiferromagnetic"}, "notes_on_the_results": {"notes": ["No value is given. The ground state has moments, which a run in PBEsol didn't keep, and this calculation is of the crystal without them.", "The run's numbers follow all the same. They may be far off.", "The DFT code relaxed the crystal again in r²SCAN, where its volume is 1.6% smaller and its cell's proportions change by 2%. Linear response gave its harmonic phonons and their coupling to the electrons, on a mesh that stands for a supercell 12 Å wide. The electrons' smearing of 0.4 eV, with which the phonons were calculated, can hide a weak charge-density wave. For the sums over the Fermi surface, the phonons and their coupling were interpolated onto a much denser mesh.", "By the Boltzmann equation, phonons give a perfect crystal 28.6 μΩ cm at 300 K, as the inverse of its mean conductivity. It is 41.3 in the plane of a and b, and 17.8 along c.", "Carriers, in r²SCAN: a plasma energy of 3.09 eV, 1.20 states per eV per atom at the Fermi level, and a root mean square speed of 0.23 × 10⁶ m/s. The plasma energy is a root mean square over directions. It is 2.93 in the plane of a and b, and 3.39 along c.", "Scattering: λ = 0.19, and λ_tr = 0.32 with each collision counted by how much it turns the current. Half of λ_tr comes from phonons under 12.9 meV. The lifetime, by Drude's formula, is 17.9 fs.", "In μΩ cm, the resistivity is 1207 λ_tr over the square of the plasma energy in eV, times 0.96 for how fully 300 K excites the phonons, and times 0.73 for the rest: the current favours the states that scatter least, and the bands change within kT of the Fermi level. With only the temperature and the phonons' excitation changed, as in Ziman's formula, it rises by 0.361% per K at 300 K, and falls to 4.98 μΩ cm at 77 K, where that formula errs high. Half of the resistivity at 77 K comes from phonons under 12.0 meV.", "The mean free path, weighted by the current, is 5.48 nm. A square wire 8 nm wide along c, the best of three directions at right angles, would have 25.4 μΩ cm, if its walls scatter every electron diffusely. Wires in other directions may differ: in our two tests on cubic metals, they gave up to 7% more in NiAl, and about twice as much in ReO₃.", "By Drude's formula, the resistivity is scaled from the plasma energy on the Fermi surface's mesh to the converged one. The mean free path isn't scaled, and its change with the mesh isn't given. With an eighth of the points on the mesh for the Fermi surface, the resistivity comes out 4% lower, and changes by up to 5% along single directions, and the wire's differs by 1%. That is usually mostly the coarser mesh's own error, and no error bar. The full mesh's density of states is within 3% of the converged one. The phonons' own mesh wasn't refined. At q = (0.5, 0, 0.5) in the reciprocal axes of the cell that is given, where a distortion would double the primitive cell, the phonons are merely interpolated, so an instability there could be missed.", "Spin fluctuations are left out, and if they are strong here they would add to the resistivity. r²SCAN treats the f electrons of Ce as ordinary band electrons, which is wrong where they are nearly localised. Their repulsion, which is left out, makes them heavier and scatters the carriers, so the real resistivity may be several times higher. Spin–orbit coupling is left out, which may matter with Ce.", "The remaining notes are on the crystal's structure and ground state.", "Learned potentials relaxed some other structures of this formula and put them higher, and DFT didn't calculate them, so one may still be lower."]}, "run_times": {"this_property": ["r²SCAN single point, 2 runs (5 atoms): 4 s (128 k-points) and 10 s (972 k-points) on 4 vCPUs (Intel Xeon).", "r²SCAN relaxation (5 atoms, 512 k-points, 6 steps): 15 s on 4 vCPUs (Intel Xeon).", "r²SCAN DFPT electron–phonon coupling with its ground state, Boltzmann resistivity and Eliashberg equations (5 atoms, 432 k-points, 16-point q-mesh, 8,192-point fine k- and q-mesh): 53 min on 16 vCPUs (AMD EPYC).", "Together these used 14 vCPU-hours."]}}